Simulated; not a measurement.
{"formula": "Cu2MnSiS4", "space_group": "Pmn2_1", "property": "piezoelectric response", "method": {"name": "r²SCAN, from the Berry phases and stresses of strained cells, the Born charges and the vibrations at Γ, at 0 K, with those charges from Berry phases, and with the electronic permittivity in PBEsol+U (U = 3.9 eV on Mn), in its magnetic order and averaged over that order's domains", "program": "dft", "known_error": "In our tests of r²SCAN on three crystals like wurtzite, d₃₃ was 2 to 20% from the measured one, and a soft crystal's coefficients, or those whose electrons' and atoms' parts largely cancel, can be much further off; none of those tests was on a magnet."}, "notes": ["The coefficients are the independent ones of one structural domain, in Voigt's notation, with x along a and y in the plane of a and b. e is for a held strain, and d for a free crystal.", "The remaining notes are on the crystal's structure and ground state.", "r²SCAN can choose the wrong magnetic order, or give one to a crystal that really has none."], "caution": "Some of these results are doubtful; see the notes after them.", "structure": {"cell": {"a": 7.49, "b": 6.38, "c": 6.16}, "sites": [["Cu", "4b", 0.2485, 0.1764, 0], ["Mn", "2a", 0, 0.3441, 0.4913], ["Si", "2a", 0, 0.6762, 0.9909], ["S", "2a", 0, 0.3569, 0.8838], ["S", "2a", 0, 0.6904, 0.3388], ["S", "4b", 0.2312, 0.8364, 0.8696]], "relaxed_in": "r²SCAN", "starting_structure": "a calculated one from the Materials Project"}, "values": {"largest_longitudinal_e_C_per_m2": 0.31, "largest_longitudinal_d_pC_per_N": 3.4, "largest_shear_d_pC_per_N": 4.7, "size_of_hydrostatic_d_pC_per_N": 0.3, "largest_longitudinal_g_mV_m_per_N": 39.0, "largest_thickness_coupling_k2_percent": 0.7, "largest_shear_thickness_coupling_k2_percent": 1.0, "largest_clamped_film_e31f_C_per_m2": 0.29, "largest_harvesting_figure_GPa": 1.0, "e_C_per_m2": {"e15": -0.05, "e24": -0.09, "e31": -0.18, "e32": -0.14, "e33": 0.31}, "d_pC_per_N": {"d15": -1.8, "d24": -3.6, "d31": -2.1, "d32": -1.7, "d33": 3.4}, "elastic_constants_GPa": {"C11": 126, "C12": 62.0, "C13": 56.2, "C22": 118, "C23": 53.4, "C33": 149, "C44": 26.3, "C55": 26.3, "C66": 27.5}}, "ground_state": {"method": "r²SCAN", "program": "dft", "energy_above_hull_meV_per_atom": 0, "magnetic_order": "antiferromagnetic"}, "notes_on_the_results": {"notes": ["Perturbation theory here doesn't take r²SCAN with spin, so the electronic permittivity, on which k² and g rest in part, is PBEsol+U's. HSE06 gave no electronic permittivity. The response to a field didn't converge with the k-points of our usual mesh, and no finer one was run. So PBEsol stood in for HSE06, with a U of 3.9 eV on Mn. In our tests PBEsol+U's value was 8 to 34% above HSE06's in seven magnets, and 81% in one with a narrow gap, so it doesn't compare well with another crystal's in HSE06.", "The longitudinal e is largest in size along c, at +0.31 C/m². Of that, −0.58 comes from the electrons with the atoms held, and +0.89 from the atoms' shifts.", "A plate's most nearly longitudinal thickness vibration has a coupling k² of up to 0.7%, with the plate's normal along c. Along it, the static permittivity with the cell held is 9.8, and the stiffness against stretching is 149 GPa. A shear thickness vibration's k² is up to 1.0%, with the normal along (x, y, z) = (0.40, 0.40, 0.83). Its motion is along (x, y, z) = (0.65, 0.61, −0.45), with an e of 0.18 C/m² in size and a stiffness at zero field of 36.4 GPa. The static permittivity along that normal is 9.6.", "In a film that its substrate holds in the plane, the transverse coefficient e₃₁,f, which is the charge on its faces for a stretch in the plane, is up to 0.29 C/m² in size, with the film's normal along c. With that normal, e₃₁,f is −0.29 C/m² for a stretch along (x, y, z) = (1.00, 0.00, 0.00), against −0.25 for one across that. Of the −0.29, +0.47 comes from the electrons with the atoms held, and −0.76 from the atoms' shifts, to which the vibration at 490 cm⁻¹ (59% Si and 41% S, by kinetic energy) gives −0.43. The harvesting figure e₃₁,f²/ε is up to 1.0 GPa, with the normal along c, where the film's relative permittivity is 9.9.", "In size, the largest longitudinal d is 3.4 pC/N, along c. The largest voltage coefficient g of a plate with electrodes on its faces, which is d over the free crystal's permittivity, both along its normal, is 39.0 mV m/N, along c. The largest shear coefficient of any cut is 4.7 pC/N in size, with the field along (x, y, z) = (0.00, 0.52, 0.86), and the shear in a plane that contains the field. The hydrostatic coefficient, which is the polarisation that an equal pressure on all sides gives, is 0.3 pC/N in size. For a field along the polar axis, in whichever sense gives the larger result, the least of the three principal strain coefficients is −2.1 pC/N.", "For comparison, the crystal was relaxed again and calculated wholly in PBEsol, with a U of 3.9 eV on Mn. Its volume there is 1.2% smaller. That gives a largest longitudinal e of 0.31 C/m² and d of 3.6 pC/N. That relaxation, and any run in PBEsol with phonons or Berry phases, count in this record's times, but not in its values.", "The remaining notes are on the crystal's structure and ground state.", "Without a U, the gap in r²SCAN of a compound with moments on an open d shell can be several times too narrow."]}, "run_times": {"this_property": ["r²SCAN finite-difference Γ-point phonons with their ground state (32 atoms, 32 k-points, spin-polarised): 75 min on 16 vCPUs (AMD EPYC).", "r²SCAN single point with Berry-phase polarisation, 58 runs (32 atoms, spin-polarised): from 2.6 min (45 k-points) to 12 min (96 k-points) on 16 vCPUs, summing to 5.3 h.", "HSE06 single point (32 atoms, 8 k-points, spin-polarised): 72 s on 16 vCPUs (AMD EPYC).", "HSE06 DFPT permittivity and Born charges with their ground state (32 atoms, 8 k-points, spin-polarised): 47 min on 32 vCPUs (AMD EPYC).", "PBEsol+U single point (32 atoms, 16 k-points, spin-polarised): 30 s on 4 vCPUs (AMD EPYC).", "PBEsol+U single point, 2 runs (32 atoms, 72 k-points, spin-polarised): 38 to 60 s each on 16 vCPUs.", "PBEsol+U single point with band energies, 4 runs (32 atoms, 72 k-points, spin-polarised): from 32 s (bands at 5 k-points) to 2.1 min (bands at 75 k-points) on 16 vCPUs (AMD EPYC), summing to 5.0 min.", "PBEsol+U DFPT permittivity and Born charges with their ground state (32 atoms, 8 k-points, spin-polarised): 3.7 min on 16 vCPUs (AMD EPYC).", "PBEsol+U DFPT permittivity and Born charges with their ground state (32 atoms, 32 k-points, 256-point k-mesh for the field's response in a reduced basis, spin-polarised): 12 min on 32 vCPUs (AMD EPYC).", "PBEsol+U relaxation (32 atoms, 16 k-points, spin-polarised, 5 steps): 29 s on 16 vCPUs (AMD EPYC).", "PBEsol+U DFPT Γ-point phonons, permittivity and Born charges with their ground state (32 atoms, 32 k-points, 256-point k-mesh for the field's response in a reduced basis, spin-polarised): 91 min on 32 vCPUs (AMD EPYC).", "PBEsol+U single point with Berry-phase polarisation, 9 runs (32 atoms, 96 k-points, spin-polarised): 4.4 to 11 min each on 16 vCPUs (AMD EPYC), summing to 55 min.", "Together these used 203 vCPU-hours."]}}